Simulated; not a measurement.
{"material": "amorphous SiO₂/largely crystalline HfO₂ with an oxide layer of 50% Lu and 50% Sc", "family": "dipole layers between amorphous silica and largely crystalline hafnia", "design": {"dopant": "Sc", "codopant": "Lu", "share": 50}, "added_cations_1e14_per_cm2": {"Lu": 3.63, "Sc": 3.63}, "method": "Learned potentials made this structure. NEP89 quenched the two films, and PET-MAD relaxed them, and then, with every mass set to 25 u, melted the middle of the stack at 5000 K, held it at 3200 K for 4.5 ps, cooled it to 1400 K in 9 ps and then to 100 K, and relaxed it. r²SCAN at 500 eV (PAW, Γ point, dipole correction) then relaxed it for up to 12 steps, towards 0.12 eV/Å. Atoms tagged 0 stayed where the potentials put them, and those tagged 2 moved as one body. The undoped stacks' and crystalline oxides' values were calculated beforehand in the DFT code, with the same PAW files. A threshold shift is the vacuum step of a blank, which is the same stack with a layer of HfO₂, less this stack's.", "check_against_measurements": "This method missed its check: for six elements, differences between mean shifts were 0.32 V off, where 0.25 was allowed and predicting no change gives 0.44. That supports a large change's direction, and not its size. The other quantities are unchecked. No measured shift was compared for Lu. Measured with Sc alone, in other stacks: −0.05 V for a whole film of its oxide, with fixed charge taken out (Adachi et al., ECS Transactions 11(4), 157, 2007).", "limits": "There is no silicon channel, gate metal or fixed charge, and the layer was put at the interface by hand. The potentials have no explicit long-range electrostatics. PET-MAD's energies favour large dipoles more than r²SCAN's do, so it probably exaggerates differences between layers. The slab's free faces can set its gap. The melt's height is fixed by an assumed volume for each oxide, which the added thickness mostly repeats.", "note": "This is one small glass. Its step scatters from glass to glass by 0.6 to 1.2 V, depending on the layer, so only the mean of many is a prediction. A state's shares are as the DFT code divides it among the atoms, and another division would give other shares.", "zero_of_the_shifts": "The blank only adds HfO₂ to HfO₂, which should shift nothing, yet its vacuum step lies 0.26 ± 0.05 V from that of the stack with no layer, for an unknown cause. So the zero of these shifts is unsure by about that much, and those from the blank were mostly more negative than the measured ones. This layer's mean shift is negative from the blank and positive from the stack with no layer, so the calculation doesn't show which way it moves a threshold.", "threshold_shift_of_all_cells_V": {"mean": -0.151, "standard_error": 0.079, "cells": 128, "mean_from_the_stack_with_no_layer": 0.113}, "r2SCAN": {"vacuum_step_hafnia_less_silica_eV": -1.047, "slab_gap_eV": 4.037, "highest_filled_state_shares": {"Si": 0.03, "O": 0.94, "Hf": 0.01, "Lu": 0.01, "Sc": 0.02}, "lowest_empty_state_shares": {"Si": 0.0, "O": 0.39, "Hf": 0.3, "Lu": 0.04, "Sc": 0.27}, "threshold_shift_V": -0.372, "largest_force_left_eV_per_angstrom": 0.1, "dopants": {"Lu": {"effective_coordination_number": 5.74, "oxygen_bond_angstrom": 2.207, "share_of_its_oxygens_on_Si": 0.24, "share_of_its_oxygens_on_Hf": 0.76}, "Sc": {"effective_coordination_number": 5.17, "oxygen_bond_angstrom": 2.082, "share_of_its_oxygens_on_Si": 0.29, "share_of_its_oxygens_on_Hf": 0.71}}, "Si_O_Si_bridges": 43, "oxygens_on_one_Si": 10, "O_O_bonds": 0}, "structure_from_the_learned_potentials": {"cell_angstrom": [10.5, 10.5, 29.0], "elements": "Si O O Si Si Si Si O O Si Si O Si O O O O O O Si O O Si O O O O Si O Si O Si O O O O O O Si O O O Si O Si O Si Si O Si O Si Si O O Si O O O O O O O Si O Si O O O O O O O O O Hf Hf Hf O O O Hf O Hf O Hf O Hf Hf Hf O O O Hf O O Hf Hf O O Hf Hf O O O Hf O O Hf O O Hf O O O O O Hf Hf O O Hf O O Hf O O Hf Hf O O O O O O O O O O O Hf O O O Lu Sc Lu O O O Sc O Lu Sc O O O Lu Sc O O O O O", "tags": "00011000001101010111011001100101111101110100111110001101111001001010101012121222221222212211211211212121112211121121212211221222211121121121112211111111111111111111", "positions_angstrom": [[0.76, 0.581, 6.091], [4.452, 4.374, 8.257], [8.65, 3.185, 6.98], [4.617, 2.637, 11.166], [9.758, 4.749, 10.744], [4.683, 7.5, 6.79], [5.706, 1.906, 6.183], [0.191, 9.733, 6.798], [2.17, 0.05, 5.438], [8.631, 1.666, 6.391], [5.957, 7.108, 10.712], [4.379, 7.266, 10.509], [9.533, 9.768, 7.94], [9.488, 3.31, 14.346], [4.379, 6.017, 6.178], [0.103, 3.802, 11.788], [1.183, 1.844, 7.016], [2.331, 0.435, 14.815], [8.309, 4.758, 11.476], [9.382, 10.361, 13.424], [5.341, 3.475, 5.919], [5.535, 9.985, 9.506], [6.795, 4.484, 11.967], [3.704, 10.429, 7.693], [3.813, 7.754, 8.146], [6.314, 0.577, 11.866], [10.49, 6.179, 10.707], [9.352, 4.511, 7.584], [2.787, 3.875, 6.28], [0.922, 6.771, 14.155], [4.206, 8.718, 5.8], [0.189, 3.908, 13.418], [10.304, 10.149, 9.331], [5.122, 10.187, 14.01], [1.62, 3.4, 13.918], [7.976, 9.929, 10.185], [7.197, 1.58, 5.641], [6.31, 8.463, 11.561], [3.212, 4.336, 9.345], [6.043, 5.886, 11.725], [8.646, 0.603, 7.633], [3.637, 3.893, 10.839], [1.56, 3.396, 7.228], [2.054, 3.38, 8.773], [3.124, 7.277, 9.523], [10.366, 5.506, 13.859], [0.696, 7.539, 11.222], [5.668, 1.054, 13.289], [1.866, 8.059, 10.188], [7.62, 7.162, 7.939], [9.89, 1.242, 5.398], [4.726, 0.668, 8.724], [6.512, 9.904, 10.802], [4.455, 2.041, 12.687], [8.622, 8.436, 7.936], [9.493, 10.006, 10.726], [6.976, 6.921, 9.445], [4.23, 1.584, 9.981], [6.124, 3.277, 11.119], [9.582, 4.357, 9.18], [0.354, 4.46, 6.948], [9.975, 8.576, 11.287], [4.675, 0.869, 5.464], [4.265, 4.461, 6.633], [9.477, 0.595, 11.932], [3.661, 10.243, 6.068], [2.54, 5.788, 9.363], [8.454, 5.859, 7.355], [1.346, 7.291, 12.679], [5.608, 1.663, 7.8], [9.29, 0.576, 14.883], [6.298, 7.531, 7.052], [1.634, 10.368, 18.578], [6.8, 1.52, 23.6], [10.415, 8.426, 19.885], [5.361, 1.519, 22.074], [6.594, 8.571, 14.399], [0.117, 5.014, 22.07], [6.474, 10.268, 21.787], [9.244, 5.013, 23.538], [3.948, 6.774, 21.595], [0.112, 1.518, 22.071], [4.102, 1.793, 15.862], [5.359, 8.52, 22.08], [3.946, 10.272, 21.592], [7.947, 10.267, 23.172], [9.206, 3.259, 21.587], [1.095, 4.971, 18.289], [7.95, 6.767, 23.172], [7.95, 3.264, 23.17], [4.526, 10.107, 17.724], [2.342, 8.865, 16.408], [3.988, 8.524, 23.552], [8.949, 6.718, 19.466], [10.278, 6.677, 17.877], [9.2, 6.769, 21.588], [3.563, 10.364, 19.505], [3.728, 6.697, 19.542], [1.548, 8.519, 23.599], [7.58, 4.088, 16.338], [2.697, 6.769, 23.177], [2.211, 2.374, 15.489], [6.483, 3.267, 21.779], [7.588, 6.881, 17.826], [10.164, 3.446, 17.936], [4.21, 3.191, 19.463], [1.233, 3.266, 21.779], [6.805, 5.015, 23.6], [9.303, 10.219, 19.286], [2.768, 1.842, 19.383], [7.148, 9.156, 16.172], [2.699, 3.266, 23.173], [2.361, 6.581, 17.765], [2.254, 6.19, 14.849], [1.226, 6.768, 21.786], [7.866, 4.876, 19.296], [1.224, 10.27, 21.786], [6.334, 5.192, 17.965], [2.695, 10.27, 23.176], [9.24, 8.519, 23.542], [7.679, 6.895, 14.762], [3.894, 10.13, 15.755], [3.99, 1.519, 23.548], [3.955, 3.265, 21.591], [3.675, 6.686, 16.12], [6.475, 6.77, 21.789], [1.553, 5.016, 23.599], [0.111, 8.519, 22.072], [5.366, 5.016, 22.075], [0.316, 9.676, 13.562], [4.715, 8.18, 15.348], [5.073, 8.544, 19.985], [9.196, 10.269, 21.585], [5.23, 5.107, 19.87], [2.63, 8.394, 19.613], [6.8, 8.518, 23.602], [10.334, 1.514, 19.967], [7.933, 8.803, 19.408], [1.547, 1.522, 23.601], [5.125, 1.447, 19.998], [1.231, 8.399, 18.144], [2.679, 4.839, 19.556], [3.993, 5.018, 23.544], [9.24, 1.514, 23.545], [9.019, 2.145, 16.247], [1.097, 1.819, 18.371], [6.201, 8.699, 18.174], [2.124, 3.533, 17.194], [4.962, 5.226, 15.963], [5.433, 3.384, 17.863], [8.947, 3.133, 19.476], [4.964, 6.861, 17.929], [5.646, 3.246, 15.582], [8.224, 4.963, 14.624], [0.136, 7.726, 15.191], [8.046, 9.431, 13.406], [10.009, 9.431, 17.406], [8.875, 7.825, 16.378], [0.666, 9.977, 15.43], [6.596, 1.765, 14.366], [8.444, 1.319, 18.276], [0.639, 1.47, 16.407], [6.72, 4.294, 13.571], [10.39, 5.126, 19.954]]}, "structure_after_r2SCAN": {"cell_angstrom": [10.5, 10.5, 29.0], "elements": "Si O O Si Si Si Si O O Si Si O Si O O O O O O Si O O Si O O O O Si O Si O Si O O O O O O Si O O O Si O Si O Si Si O Si O Si Si O O Si O O O O O O O Si O Si O O O O O O O O O Hf Hf Hf O O O Hf O Hf O Hf O Hf Hf Hf O O O Hf O O Hf Hf O O Hf Hf O O O Hf O O Hf O O Hf O O O O O Hf Hf O O Hf O O Hf O O Hf Hf O O O O O O O O O O O Hf O O O Lu Sc Lu O O O Sc O Lu Sc O O O Lu Sc O O O O O", "tags": "00011000001101010111011001100101111101110100111110001101111001001010101012121222221222212211211211212121112211121121212211221222211121121121112211111111111111111111", "positions_angstrom": [[0.76, 0.581, 6.091], [4.452, 4.374, 8.257], [8.65, 3.185, 6.98], [4.744, 2.641, 11.149], [9.886, 4.752, 10.706], [4.683, 7.5, 6.79], [5.706, 1.906, 6.183], [0.191, 9.733, 6.798], [2.17, 0.05, 5.438], [8.631, 1.666, 6.391], [6.025, 7.121, 10.712], [4.447, 7.23, 10.515], [9.533, 9.768, 7.94], [9.825, 3.172, 14.108], [4.379, 6.017, 6.178], [0.35, 3.788, 11.603], [1.183, 1.844, 7.016], [2.774, 0.288, 14.564], [8.494, 4.723, 11.567], [9.681, 10.344, 13.29], [5.341, 3.475, 5.919], [5.615, 9.982, 9.426], [6.923, 4.488, 11.916], [3.704, 10.429, 7.693], [3.813, 7.754, 8.146], [6.528, 0.657, 11.668], [10.537, 6.21, 10.631], [9.352, 4.511, 7.584], [2.787, 3.875, 6.28], [1.31, 6.645, 13.966], [4.206, 8.718, 5.8], [0.535, 3.795, 13.223], [10.399, 10.165, 9.263], [5.541, 10.124, 13.834], [1.973, 3.254, 13.643], [8.11, 9.876, 10.106], [7.197, 1.58, 5.641], [6.4, 8.5, 11.505], [3.232, 4.306, 9.365], [6.223, 5.932, 11.753], [8.646, 0.603, 7.633], [3.7, 3.854, 10.846], [1.56, 3.396, 7.228], [2.054, 3.38, 8.773], [3.187, 7.256, 9.528], [10.753, 5.374, 13.745], [0.803, 7.545, 11.126], [6.013, 1.031, 13.161], [1.932, 8.098, 10.081], [7.62, 7.162, 7.939], [9.89, 1.242, 5.398], [4.726, 0.668, 8.724], [6.636, 9.908, 10.686], [4.738, 2.046, 12.688], [8.622, 8.436, 7.936], [9.62, 10.014, 10.665], [7.01, 6.894, 9.436], [4.288, 1.559, 10.011], [6.217, 3.359, 10.995], [9.582, 4.357, 9.18], [0.354, 4.46, 6.948], [10.094, 8.582, 11.228], [4.675, 0.869, 5.464], [4.265, 4.461, 6.633], [9.676, 0.641, 11.825], [3.661, 10.243, 6.068], [2.588, 5.77, 9.424], [8.454, 5.859, 7.355], [1.598, 7.22, 12.489], [5.608, 1.663, 7.8], [9.618, 0.425, 14.8], [6.298, 7.531, 7.052], [2.194, 10.245, 18.253], [7.339, 1.383, 23.339], [10.935, 8.308, 19.634], [5.9, 1.382, 21.814], [6.988, 8.428, 14.163], [0.656, 4.877, 21.809], [7.013, 10.131, 21.527], [9.783, 4.876, 23.278], [4.487, 6.637, 21.334], [0.651, 1.382, 21.811], [4.521, 1.642, 15.666], [5.898, 8.383, 21.819], [4.485, 10.135, 21.331], [8.486, 10.13, 22.912], [9.745, 3.122, 21.326], [1.597, 4.829, 18.024], [8.489, 6.63, 22.912], [8.489, 3.127, 22.91], [5.017, 9.947, 17.479], [2.808, 8.692, 16.144], [4.527, 8.387, 23.291], [9.465, 6.569, 19.213], [10.76, 6.542, 17.613], [9.739, 6.632, 21.327], [4.077, 10.241, 19.251], [4.23, 6.574, 19.289], [2.087, 8.382, 23.339], [8.016, 4.004, 16.109], [3.236, 6.632, 22.916], [2.646, 2.232, 15.192], [7.022, 3.13, 21.518], [8.072, 6.741, 17.59], [10.646, 3.309, 17.685], [4.716, 3.055, 19.221], [1.772, 3.13, 21.518], [7.344, 4.878, 23.339], [9.782, 10.086, 19.054], [3.274, 1.719, 19.118], [7.572, 9.006, 15.926], [3.238, 3.13, 22.913], [2.836, 6.458, 17.546], [2.666, 6.067, 14.6], [1.765, 6.632, 21.526], [8.376, 4.74, 19.054], [1.763, 10.133, 21.525], [6.832, 5.072, 17.739], [3.234, 10.133, 22.915], [9.779, 8.382, 23.282], [8.153, 6.794, 14.512], [4.327, 9.997, 15.532], [4.529, 1.382, 23.288], [4.494, 3.128, 21.33], [4.092, 6.586, 15.869], [7.014, 6.633, 21.528], [2.092, 4.879, 23.339], [0.65, 8.382, 21.811], [5.905, 4.879, 21.815], [0.65, 9.71, 13.326], [5.129, 8.047, 15.045], [5.583, 8.399, 19.739], [9.735, 10.132, 21.325], [5.742, 4.987, 19.614], [3.136, 8.276, 19.362], [7.339, 8.381, 23.342], [10.873, 1.37, 19.702], [8.442, 8.651, 19.158], [2.086, 1.385, 23.34], [5.642, 1.31, 19.736], [1.732, 8.279, 17.901], [3.193, 4.688, 19.277], [4.532, 4.881, 23.284], [9.779, 1.377, 23.284], [9.446, 2.08, 16.068], [1.613, 1.675, 18.094], [6.686, 8.558, 17.928], [2.59, 3.406, 16.888], [5.335, 5.107, 15.741], [5.931, 3.254, 17.63], [9.454, 2.992, 19.25], [5.443, 6.747, 17.661], [6.034, 3.141, 15.406], [8.565, 4.845, 14.344], [0.573, 7.665, 14.963], [8.364, 9.4, 13.186], [10.492, 9.322, 17.182], [9.328, 7.733, 16.153], [1.093, 9.875, 15.192], [7.028, 1.701, 14.175], [8.912, 1.206, 18.088], [1.088, 1.365, 16.122], [6.879, 4.224, 13.496], [10.912, 4.989, 19.693]]}, "run_times": ["melt and quench of 2 cells with the learned potential PET-MAD, 64 runs (164 atoms): 2,068 to 5,318 s each on 4 vCPUs (AMD EPYC, Intel Xeon).", "r²SCAN relaxation, 128 runs (164 atoms): 130 to 958 s each on 16 vCPUs (AMD EPYC, Intel Xeon).", "HSE06 single point, 4 runs (164 atoms): 495 to 709 s each on 16 vCPUs (AMD EPYC)."]}